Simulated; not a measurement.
{"material": "In₀.₀₆₂₅Al₀.₃₁₂₅Ga₀.₆₂₅N/AlN on AlN(0001)", "family": "junctions of wurtzite nitrides and oxides", "design": {"substrate": "AlN", "face": "0001", "first": "In0.0625Al0.3125Ga0.625N", "second": "AlN"}, "junction": "In₀.₀₆₂₅Al₀.₃₁₂₅Ga₀.₆₂₅N/AlN on AlN(0001)", "substrate": "AlN", "face": "0001", "method": "VASP. Each layer is strained to the substrate's lattice and relaxed in r²SCAN+rVV10. Its band edges are HSE06's, plus the shift that spin–orbit coupling gives the valence edge in r²SCAN. A superlattice of the two, relaxed in r²SCAN, lines them up. An alloy's conduction edge is the centre of its lowest unfolded valley.", "check_against_measurements": {"summary": "Against ten measured wurtzite junctions, all with GaN or ZnO as one side, changes in the barrier for holes were worse than predicting none. That comes from ScAlN on GaN, which missed a second-hand value (Jin et al., 2020, as quoted by Lonergan et al., 2026) by 0.79 eV. Our DFT code gives the same barrier within 0.01, and the cause is unchecked. Scandium was left out of these rules after that was seen. The other nine missed by 0.07 on average, where their measured barriers average only 0.11 and none is over 0.25, so they miss the bar too. Of four barriers for electrons, two came out at about half the measured value, and one at over twice it. Larger barriers are unchecked, and the gaps weren't scored.", "properties": {"barrier for electrons": {"bar": "missed, with only four measured junctions against the six needed, which were 0.18 eV off on barriers that average 0.33", "least_change_taken_as_resolved": "0.35 eV"}, "barrier for holes": {"bar": "missed, with an error in a change of 0.25 eV, or 0.09 without one junction with scandium, where predicting no change has 0.17 and the bar is half of that", "least_change_taken_as_resolved": "0.35 eV"}}, "failed": {"barrier for holes, counting one junction with scandium, which was then left out of the family": "an error in a change of 0.25 eV, against a bar of 0.09 and 0.17 for predicting no change"}}, "limits": "The atoms are at rest and the interfaces abrupt. Each layer is taken as coherent and uniform, whether or not it could be grown so. This method's gaps are mostly too small, by up to about 0.3 eV in cubic III–V compounds, 0.5 in cubic II–VI ones and 0.9 in ZnO, so it can close a narrow gap that is really open. On this polar face the layers' polarisation gives them fields. The barriers are the steps at the interfaces, without those. An alloy's small cell can split its top valence bands without any strain, which lifts its valence edge. The small cell also mixes the valleys, so the conduction edge can lie 0.3 eV above the cell's lowest level, and is then uncertain by about 0.1. The line-up is the mean over two cuts of the alloy's cell, of which the first is shown.", "definition": "A barrier is the step in energy that a carrier meets in passing from the first layer into the second, as the mean of the superlattice's two interfaces. For electrons it is the second layer's conduction edge less the first's, and for holes the first layer's valence edge less the second's.", "barriers_eV": {"HSE06": {"electrons": 1.303, "holes": 0.807}, "HSE06 with spin–orbit coupling": {"electrons": 1.303, "holes": 0.81}}, "alignment_as_calculated": "of type I, with both carriers in the first layer", "fields_along_0001_in_the_superlattices_layers_MV_per_cm": [-4.8, 6.3], "first_layer": {"material": "In0.0625Al0.3125Ga0.625N", "cell": "one special quasirandom structure of 32 atoms", "unstrained_a_by_Vegards_law_A": 3.179, "mean_strain_in_plane_percent": -2.42, "strain_along_growth_axis_percent": 1.51, "mean_tensile_stress_in_plane_GPa": -11.5, "mean_bond_lengths_A": {"Al–N": 1.88, "Ga–N": 1.927, "In–N": 2.068}, "band_gap_eV": {"HSE06": 3.526, "HSE06 with spin–orbit coupling": 3.523}, "HSE06_valleys_above_conduction_edge_eV": {"Γ": [0.0], "U": [1.69, 1.69, 1.71], "K": [2.17], "M": [2.84, 2.84, 2.82]}, "r2SCAN_splitting_of_top_two_valence_bands_by_strain_and_the_cells_low_symmetry_eV": 0.034, "structure_before_relaxing": {"cell_A": [[6.204, 0.0, 0.0], [-3.102, 5.373, 0.0], [0.0, 0.0, 10.449]], "symbols": ["Al", "N", "Ga", "N", "Al", "N", "Ga", "N", "Ga", "N", "Ga", "N", "Al", "N", "Ga", "N", "Ga", "N", "In", "N", "Ga", "N", "Al", "N", "Ga", "N", "Ga", "N", "Al", "N", "Ga", "N"], "positions_A": [[-0.0, 1.791, 1.306], [-0.0, 1.791, 3.265], [1.551, 0.895, 3.918], [1.551, 0.895, 0.653], [-0.0, 1.791, 6.53], [-0.0, 1.791, 8.489], [1.551, 0.895, 9.143], [1.551, 0.895, 5.877], [-1.551, 4.477, 1.306], [-1.551, 4.477, 3.265], [-0.0, 3.582, 3.918], [-0.0, 3.582, 0.653], [-1.551, 4.477, 6.53], [-1.551, 4.477, 8.489], [-0.0, 3.582, 9.143], [-0.0, 3.582, 5.877], [3.102, 1.791, 1.306], [3.102, 1.791, 3.265], [4.653, 0.895, 3.918], [4.653, 0.895, 0.653], [3.102, 1.791, 6.53], [3.102, 1.791, 8.489], [4.653, 0.895, 9.143], [4.653, 0.895, 5.877], [1.551, 4.477, 1.306], [1.551, 4.477, 3.265], [3.102, 3.582, 3.918], [3.102, 3.582, 0.653], [1.551, 4.477, 6.53], [1.551, 4.477, 8.489], [3.102, 3.582, 9.143], [3.102, 3.582, 5.877]]}, "structure_after_relaxing": {"cell_A": [[6.204, 0.0, 0.0], [-3.102, 5.373, 0.0], [0.0, 0.0, 10.451]], "symbols": ["Al", "N", "Ga", "N", "Al", "N", "Ga", "N", "Ga", "N", "Ga", "N", "Al", "N", "Ga", "N", "Ga", "N", "In", "N", "Ga", "N", "Al", "N", "Ga", "N", "Ga", "N", "Al", "N", "Ga", "N"], "positions_A": [[0.005, 1.795, 1.259], [0.084, 1.845, 3.128], [1.539, 0.912, 3.926], [1.517, 0.9, 0.638], [0.012, 1.799, 6.592], [-0.022, 1.776, 8.471], [1.544, 0.883, 9.152], [1.51, 0.885, 5.901], [-1.546, 4.477, 1.324], [-1.549, 4.476, 3.28], [0.01, 3.567, 3.938], [-0.01, 3.55, 0.626], [-1.55, 4.478, 6.519], [-1.547, 4.479, 8.406], [-0.007, 3.583, 9.138], [0.006, 3.574, 5.927], [3.1, 1.792, 1.268], [3.017, 1.841, 3.197], [4.665, 0.903, 3.993], [4.691, 0.913, 0.59], [3.082, 1.798, 6.599], [3.129, 1.772, 8.535], [4.665, 0.891, 9.133], [4.686, 0.876, 6.085], [1.548, 4.472, 1.27], [1.547, 4.38, 3.193], [3.09, 3.58, 3.941], [3.115, 3.591, 0.617], [1.547, 4.461, 6.591], [1.55, 4.505, 8.475], [3.112, 3.593, 9.14], [3.092, 3.617, 5.912]]}}, "second_layer": {"material": "AlN", "cell": "four atoms", "unstrained_a_by_Vegards_law_A": 3.102, "mean_strain_in_plane_percent": 0.0, "strain_along_growth_axis_percent": 0.0, "mean_tensile_stress_in_plane_GPa": 0.0, "mean_bond_lengths_A": {"Al–N": 1.888}, "band_gap_eV": {"HSE06": 5.637, "HSE06 with spin–orbit coupling": 5.636}, "HSE06_valleys_above_conduction_edge_eV": {"Γ": [-0.0], "U": [0.67, 0.67, 0.67], "K": [0.71], "M": [1.55, 1.55, 1.55]}, "r2SCAN_splitting_of_top_two_valence_bands_eV": 0.223, "structure_before_relaxing": {"cell_A": [[3.102, 0.0, 0.0], [-1.551, 2.686, 0.0], [0.0, 0.0, 4.97]], "symbols": ["Al", "N", "Al", "N"], "positions_A": [[-0.0, 1.791, 1.242], [-0.0, 1.791, 3.106], [1.551, 0.895, 3.728], [1.551, 0.895, 0.621]]}, "structure_after_relaxing": {"cell_A": [[3.102, 0.0, 0.0], [-1.551, 2.686, 0.0], [0.0, 0.0, 4.97]], "symbols": ["Al", "N", "Al", "N"], "positions_A": [[0.0, 1.791, 1.226], [-0.0, 1.791, 3.123], [1.551, 0.895, 3.711], [1.551, 0.895, 0.638]]}}, "superlattice_before_relaxing": {"cell_A": [[6.204, 0.0, 0.0], [-3.102, 5.373, 0.0], [0.0, 0.0, 30.587]], "symbols": ["Al", "N", "Ga", "N", "Al", "N", "Ga", "N", "Ga", "N", "Ga", "N", "Al", "N", "Ga", "N", "Ga", "N", "In", "N", "Ga", "N", "Al", "N", "Ga", "N", "Ga", "N", "Al", "N", "Ga", "N", "Al", "N", "Ga", "N", "Ga", "N", "Ga", "N", "Ga", "N", "In", "N", "Ga", "N", "Ga", "N", "Al", "N", "Al", "N", "Al", "N", "Al", "N", "Al", "N", "Al", "N", "Al", "N", "Al", "N", "Al", "N", "Al", "N", "Al", "N", "Al", "N", "Al", "N", "Al", "N", "Al", "N", "Al", "N", "Al", "N", "Al", "N", "Al", "N", "Al", "N", "Al", "N", "Al", "N", "Al", "N", "Al", "N"], "positions_A": [[0.005, 1.795, 1.259], [0.084, 1.845, 3.128], [1.539, 0.912, 3.926], [1.517, 0.9, 0.638], [0.012, 1.799, 6.592], [-0.022, 1.776, 8.471], [1.544, 0.883, 9.152], [1.51, 0.885, 5.901], [-1.546, 4.477, 1.324], [-1.549, 4.476, 3.28], [0.01, 3.567, 3.938], [-0.01, 3.55, 0.626], [-1.55, 4.478, 6.519], [-1.547, 4.479, 8.406], [-0.007, 3.583, 9.138], [0.006, 3.574, 5.927], [3.1, 1.792, 1.268], [3.017, 1.841, 3.197], [4.665, 0.903, 3.993], [4.691, 0.913, 0.59], [3.082, 1.798, 6.599], [3.129, 1.772, 8.535], [4.665, 0.891, 9.133], [4.686, 0.876, 6.085], [1.548, 4.472, 1.27], [1.547, 4.38, 3.193], [3.09, 3.58, 3.941], [3.115, 3.591, 0.617], [1.547, 4.461, 6.591], [1.55, 4.505, 8.475], [3.112, 3.593, 9.14], [3.092, 3.617, 5.912], [0.005, 1.795, 11.71], [0.084, 1.845, 13.579], [1.539, 0.912, 14.377], [1.517, 0.9, 11.089], [-1.546, 4.477, 11.775], [-1.549, 4.476, 13.732], [0.01, 3.567, 14.389], [-0.01, 3.55, 11.078], [3.1, 1.792, 11.719], [3.017, 1.841, 13.648], [4.665, 0.903, 14.444], [4.691, 0.913, 11.041], [1.548, 4.472, 11.721], [1.547, 4.38, 13.644], [3.09, 3.58, 14.392], [3.115, 3.591, 11.069], [-0.0, 1.791, 16.903], [-0.0, 1.791, 18.8], [1.551, 0.895, 19.388], [1.551, 0.895, 16.315], [-0.0, 1.791, 21.873], [-0.0, 1.791, 23.77], [1.551, 0.895, 24.358], [1.551, 0.895, 21.285], [-0.0, 1.791, 26.843], [-0.0, 1.791, 28.74], [1.551, 0.895, 29.328], [1.551, 0.895, 26.255], [-1.551, 4.477, 16.903], [-1.551, 4.477, 18.8], [-0.0, 3.582, 19.388], [-0.0, 3.582, 16.315], [-1.551, 4.477, 21.873], [-1.551, 4.477, 23.77], [-0.0, 3.582, 24.358], [-0.0, 3.582, 21.285], [-1.551, 4.477, 26.843], [-1.551, 4.477, 28.74], [-0.0, 3.582, 29.328], [-0.0, 3.582, 26.255], [3.102, 1.791, 16.903], [3.102, 1.791, 18.8], [4.653, 0.895, 19.388], [4.653, 0.895, 16.315], [3.102, 1.791, 21.873], [3.102, 1.791, 23.77], [4.653, 0.895, 24.358], [4.653, 0.895, 21.285], [3.102, 1.791, 26.843], [3.102, 1.791, 28.74], [4.653, 0.895, 29.328], [4.653, 0.895, 26.255], [1.551, 4.477, 16.903], [1.551, 4.477, 18.8], [3.102, 3.582, 19.388], [3.102, 3.582, 16.315], [1.551, 4.477, 21.873], [1.551, 4.477, 23.77], [3.102, 3.582, 24.358], [3.102, 3.582, 21.285], [1.551, 4.477, 26.843], [1.551, 4.477, 28.74], [3.102, 3.582, 29.328], [3.102, 3.582, 26.255]]}, "superlattice_after_relaxing": {"cell_A": [[6.204, 0.0, 0.0], [-3.102, 5.373, 0.0], [0.0, 0.0, 30.587]], "symbols": ["Al", "N", "Ga", "N", "Al", "N", "Ga", "N", "Ga", "N", "Ga", "N", "Al", "N", "Ga", "N", "Ga", "N", "In", "N", "Ga", "N", "Al", "N", "Ga", "N", "Ga", "N", "Al", "N", "Ga", "N", "Al", "N", "Ga", "N", "Ga", "N", "Ga", "N", "Ga", "N", "In", "N", "Ga", "N", "Ga", "N", "Al", "N", "Al", "N", "Al", "N", "Al", "N", "Al", "N", "Al", "N", "Al", "N", "Al", "N", "Al", "N", "Al", "N", "Al", "N", "Al", "N", "Al", "N", "Al", "N", "Al", "N", "Al", "N", "Al", "N", "Al", "N", "Al", "N", "Al", "N", "Al", "N", "Al", "N", "Al", "N", "Al", "N"], "positions_A": [[0.011, 1.8, 1.264], [0.088, 1.846, 3.135], [1.539, 0.909, 3.919], [1.516, 0.905, 0.625], [0.012, 1.799, 6.569], [-0.021, 1.776, 8.451], [1.545, 0.883, 9.116], [1.511, 0.884, 5.896], [-1.55, 4.478, 1.307], [-1.55, 4.476, 3.275], [0.008, 3.568, 3.927], [-0.011, 3.548, 0.621], [-1.549, 4.477, 6.498], [-1.546, 4.479, 8.388], [-0.005, 3.583, 9.104], [0.006, 3.574, 5.921], [3.087, 1.797, 1.278], [3.013, 1.843, 3.207], [4.666, 0.902, 3.974], [4.685, 0.916, 0.651], [3.084, 1.797, 6.575], [3.131, 1.771, 8.516], [4.667, 0.891, 9.098], [4.688, 0.876, 6.073], [1.546, 4.463, 1.273], [1.547, 4.376, 3.199], [3.092, 3.581, 3.932], [3.11, 3.587, 0.607], [1.548, 4.461, 6.567], [1.551, 4.506, 8.455], [3.113, 3.593, 9.102], [3.094, 3.618, 5.907], [0.007, 1.794, 11.666], [0.087, 1.841, 13.54], [1.545, 0.911, 14.326], [1.519, 0.9, 11.058], [-1.546, 4.477, 11.728], [-1.549, 4.477, 13.689], [0.01, 3.567, 14.33], [-0.008, 3.549, 11.049], [3.102, 1.791, 11.669], [3.019, 1.84, 13.601], [4.665, 0.902, 14.388], [4.694, 0.913, 11.01], [1.551, 4.472, 11.676], [1.552, 4.379, 13.606], [3.094, 3.576, 14.339], [3.116, 3.591, 11.035], [0.016, 1.8, 16.962], [0.011, 1.797, 18.839], [1.551, 0.892, 19.43], [1.547, 0.902, 16.31], [-0.002, 1.79, 21.899], [-0.001, 1.791, 23.782], [1.551, 0.898, 24.379], [1.551, 0.892, 21.31], [-0.001, 1.791, 26.855], [-0.002, 1.791, 28.735], [1.547, 0.893, 29.331], [1.551, 0.898, 26.26], [-1.551, 4.478, 16.905], [-1.55, 4.478, 18.803], [-0.003, 3.584, 19.43], [0.004, 3.575, 16.312], [-1.552, 4.478, 21.909], [-1.552, 4.478, 23.789], [0.001, 3.582, 24.379], [-0.003, 3.584, 21.31], [-1.551, 4.479, 26.852], [-1.55, 4.479, 28.731], [-0.005, 3.582, 29.329], [0.001, 3.582, 26.261], [3.085, 1.799, 16.956], [3.09, 1.797, 18.836], [4.652, 0.895, 19.406], [4.654, 0.896, 16.495], [3.104, 1.791, 21.899], [3.102, 1.792, 23.782], [4.652, 0.896, 24.378], [4.653, 0.896, 21.296], [3.102, 1.79, 26.86], [3.102, 1.789, 28.743], [4.655, 0.898, 29.346], [4.652, 0.896, 26.26], [1.55, 4.458, 16.956], [1.55, 4.464, 18.836], [3.105, 3.584, 19.427], [3.097, 3.579, 16.317], [1.551, 4.48, 21.899], [1.551, 4.478, 23.782], [3.1, 3.582, 24.381], [3.105, 3.584, 21.308], [1.549, 4.48, 26.86], [1.548, 4.481, 28.743], [3.105, 3.585, 29.322], [3.1, 3.582, 26.264]]}, "run_times": ["r²SCAN+rVV10 relaxation of a strained layer in VASP, 2 runs (4 to 32 atoms): 98 to 1,408 s each on 16 vCPUs (Intel Xeon).", "r²SCAN and HSE06 levels of a strained layer in VASP, 2 runs (4 to 32 atoms): 66 to 2,171 s each on 16 vCPUs (AMD EPYC, Intel Xeon).", "r²SCAN levels of a strained layer, without and with spin–orbit coupling, in VASP, 2 runs (4 to 32 atoms): 37 to 1,225 s each on 16 vCPUs (AMD EPYC, Intel Xeon).", "r²SCAN relaxation of the superlattice in VASP, 2 runs (96 atoms): 1,277 to 3,486 s each on 60 vCPUs (AMD EPYC, Intel Xeon)."]}